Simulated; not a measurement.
{"formula": "GdSi", "space_group": "Pnma", "property": "relaxed structure and ground state", "method": {"name": "HSEsol", "program": "dft", "in_general": "The crystal is relaxed with density functional theory in a plane-wave PAW code, using HSEsol, a hybrid of PBEsol with a quarter of exact exchange at short range, with spin. DFT starts from a learned potential's guess (PET-MAD or PET-OMat) where that lies near the starting structure, and from the starting structure too where the guess goes far. A few collinear magnetic orders are tried wherever a moment survives, and the relaxation keeps the starting symmetry unless such an order lowers it. All this is at 0 K, for perfectly ordered crystals, without zero-point energy, spin–orbit coupling, a Hubbard U or long-range dispersion forces. Here r²SCAN relaxes each crystal first and searches its magnetic orders. HSEsol then relaxes it again on a coarser k-mesh, and its energy is corrected to the usual mesh by the change that r²SCAN shows between the two. In HSE06, where we tested it, that leaves an error of about 2 meV per atom in an insulator, and up to 20 in a metal. Where both functionals give a crystal no moments and a gap of over 0.15 eV, and r²SCAN shows that the coarser mesh displaces its structure, that is corrected in the same way.", "caveats": ["HSEsol keeps HSE06's screening length, which HSE06's authors chose partly by its agreement with 13 solids' measured band gaps."]}, "notes": ["HSEsol began from r²SCAN's result, and ran on a coarser k-mesh. Its energy is corrected to the usual mesh by the change that r²SCAN shows between the two, which in a metal leaves it uncertain by 5 to 20 meV per atom."], "values": {"volume_Å3_per_atom": 21.75, "density_g_per_cm3": 7.08, "formation_energy_eV_per_atom": -0.886, "band_gap_eV": 0.0, "magnetic_order": "ferromagnetic", "net_spin_moment_μB_per_formula_unit": 7.49, "largest_atomic_spin_moment_μB": 7.18}, "structure": {"cell": {"a": 7.918, "b": 3.842, "c": 5.719}, "sites": [["Gd", "4c", 0.1792, 0.25, 0.1153], ["Si", "4c", 0.0355, 0.25, 0.6239]], "relaxed_in": "HSEsol", "starting_structure": "a measured one from the Crystallography Open Database", "before_relaxation": {"space_group": "Pnma", "cell": {"a": 7.973, "b": 3.858, "c": 5.753}, "sites": [["Gd", "4c", 0.1791, 0.25, 0.1143], ["Si", "4c", 0.0371, 0.25, 0.6269]]}}, "measured": ["Measured at an unlisted temperature: a = 7.973 Å, b = 3.858 Å and c = 5.753 Å (Nagaki and Simon, Acta Crystallographica C, 1990; COD 9007791). The relaxed volume is 1.7% smaller. In the measured cell, the relaxed fractional coordinates put every atom within 0.03 Å of its measured place."], "notes_on_the_results": {"notes": ["Relaxed GdSi: space group Pnma, 8 atoms in the primitive cell, 21.75 Å³ per atom, 7.08 g/cm³", "Neighbours: Gd has 7 Si at 2.97 to 3.14 Å and 6 Gd (4 at 3.62 and 2 at 3.67 Å). Si has 2 Si at 2.45 Å (103° apart) and 7 Gd at 2.97 to 3.14 Å.", "Formation energy: −0.886 eV per atom, from ferromagnetic hcp Gd (space group P6_3/mmc) and Si (space group Fd-3m).", "Magnetism: ferromagnetic, with a net moment of 7.49 μB per formula unit (μ₀M = 2.006 T). The moments within atomic spheres, whose radii are about 0.4 of each atom's shortest bond and so grow with it, are Gd 7.18, Si −0.04 μB. r²SCAN searched the magnetic orders from 13 collinear starts, and its best with opposed spins was then relaxed in HSEsol too. In HSEsol that lies 0.8 meV per Gd above parallel spins, give or take 40 on these k-meshes, which is too little to rank them. In r²SCAN itself, the best order with opposed spins lies 2.1 meV per Gd below parallel spins.", "r²SCAN had relaxed the crystal to 22.29 Å³ per atom.", "Band gap (HSEsol): none, so it is a metal."]}, "run_times": {"this_calculation": ["r²SCAN single point, 10 runs (8 atoms, spin-polarised): from 9 s (180 k-points, light settings) to 34 s (200 k-points, light settings) on 4 vCPUs, summing to 2.5 min.", "r²SCAN single point, 17 runs (spin-polarised): from 7 s (16 atoms, 90 k-points, light settings) to 24 s (16 atoms, 5×5×5 k-mesh, light settings) on 16 vCPUs, summing to 4.0 min.", "r²SCAN relaxation, 4 runs (spin-polarised): from 11 s (8 atoms, 210 k-points, 5 steps) to 27 s (16 atoms, 120 k-points, 6 steps) on 16 vCPUs (AMD EPYC), summing to 77 s.", "HSEsol single point, 2 runs (16 atoms, 63 k-points, spin-polarised): 5.8 to 6.6 min each on 32 vCPUs (AMD EPYC).", "HSEsol single point, 2 runs (8 atoms, 126 k-points, spin-polarised): 1.9 to 2.0 min each on 16 vCPUs (AMD EPYC).", "PBEsol+U single point, 4 runs (spin-polarised): from 6 s (8 atoms, 18 k-points) to 10 s (16 atoms, 12 k-points) on 4 vCPUs (Intel Xeon), summing to 30 s.", "PBEsol+U search for the lowest filling of the orbitals, 2 runs (spin-polarised, light settings): 17 s (8 atoms, 18 k-points) and 62 s (16 atoms, 12 k-points) on 4 vCPUs (Intel Xeon).", "HSEsol relaxation (8 atoms, 126 k-points, spin-polarised, 5 steps): 8.2 min on 16 vCPUs (AMD EPYC).", "HSEsol relaxation (16 atoms, 63 k-points, spin-polarised, 5 steps): 17 min on 32 vCPUs (AMD EPYC).", "Together these used 20 vCPU-hours."]}}